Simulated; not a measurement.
{"formula": "PdF4", "space_group": "Fdd2", "property": "point defect", "of": {"defect": "F vacancy", "site": ["F", "16b", 0.1132, 0.0895, 0.7807]}, "method": {"name": "DD-RSH-CAM supercell at one k-point, with the atoms held where r²SCAN left them after a search in PBEsol, and corrected for its size", "program": "VASP 6.6.1, with our DFT code for the band gap and the permittivities, and pydefect 0.10.1 for the correction", "known_error": "Seven anion vacancies' levels were 0.2 eV from measured ones on average."}, "notes": ["Charges from +1 to −1 were calculated, in a supercell of 80 atoms whose images lie 10.8 Å apart. There, at one mean-value k-point, away from Γ, VASP relaxed five defect structures with PBEsol, and then, with r²SCAN, the best at each charge that the defect held. A relaxation stops, often at its first step in the second functional, once it is predicted to gain under 4 meV more in the first or 8 meV in the second, and that gain is counted. One that runs out of steps may have up to 50 meV left. The size correction (after Kumagai and Oba) uses a static permittivity of 3.6 to 5.6 by axis. Of two sites it is on the one that is lowest at a charge of +1, by 1.41 eV in PBEsol. Its other charges were started only there, and on another site its levels may differ.", "VASP then ran DD-RSH-CAM on three of the defect's structures and on the perfect cell, with the atoms held. Those are the states that were stable in r²SCAN or might become so, and the hybrid hasn't tested any other charge. The valence-band top is the perfect cell's highest level, moved by r²SCAN's step from its k-point to the true top, and the gap of 5.5 eV is DD-RSH-CAM's by our DFT code. DD-RSH-CAM's share of exact exchange falls from 100% at short range to 25% at long range, which is the inverse of the crystal's electronic permittivity, and is half way between at 0.4 Å. Where a band edge is made of d levels whose shell isn't full, DD-RSH-CAM's gap can be far too wide: by 1 to 3 eV in the monoxides from MnO to NiO (Liu et al., 2020, J. Phys.: Condens. Matter 32, 015502). In our tests it is 0.7 eV too wide in TiO₂, whose shell is empty, and in LiCoO₂, whose cobalt has no moment, it is 6.5 eV where HSE06 gives 4.2.", "This method has missed carriers that trap themselves on low-spin Co in its oxides, so it may miss one on Pd here, and a level near a band edge may in truth be deeper.", "The remaining notes are on the crystal's structure and ground state.", "In our tests on compounds of Rh, Ir, Pd, Pt or Au with oxygen or a halogen, the gap in r²SCAN was typically 30 to 50% narrower than HSE06's, which may itself be too wide."], "caution": "Some of these results are doubtful; see the notes after them.", "values": {"host_band_gap_eV": 5.52, "stable_charges": [1, 0, -1], "transition_levels": [{"charges": "+1/0", "above_valence_band_eV": 0.44, "below_conduction_band_eV": 5.08}, {"charges": "0/-1", "above_valence_band_eV": 5.27, "below_conduction_band_eV": 0.25}]}, "structure": {"cell": {"a": 9.16, "b": 9.426, "c": 5.794}, "sites": [["Pd", "8a", 0, 0, 0], ["F", "16b", 0.1132, 0.0895, 0.7807], ["F", "16b", 0.1144, 0.0915, 0.2589]], "relaxed_in": "r²SCAN", "starting_structure": "a measured one from the Crystallography Open Database"}, "ground_state": {"method": "r²SCAN", "program": "our DFT code", "energy_above_hull_meV_per_atom": 0, "magnetic_order": "none"}, "notes_on_the_results": {"notes": ["As the Fermi level rises through the gap, the defect's charge goes from +1 to 0, then −1. (+1/0) lies 0.44 eV above the valence-band top and 5.08 eV below the conduction-band bottom. (0/−1) lies 5.27 eV above the valence-band top and 0.25 eV below the conduction-band bottom.", "Counting from the valence-band top, the study from r²SCAN's energies, in HSE06's gap of 3.0 eV, has (+1/0) at 0.67 eV; (0/−1) at 2.71 eV. That puts (+1/0) 2.30 eV and (0/−1) 0.27 eV below HSE06's conduction-band bottom. Not all of that study's levels are settled.", "At a charge of +1, its nearest Pd (at first 1.84 Å away) moves by under 0.05 Å on average. At a charge of 0, with one unpaired electron and 83% of the atoms' spin on one Pd, its nearest Pd (at first 1.84 Å away) moves about 0.05 Å inwards. At a charge of −1, its nearest Pd (at first 1.84 Å away) moves about 0.1 Å inwards.", "At a charge of +1, DD-RSH-CAM leaves a force of 3.3 eV/Å, net of any in the perfect cell, on an atom, so that state might gain up to some tenths of an eV by relaxing.", "In the study in r²SCAN, the last electron at a charge of −1 is bound hardly more deeply, if at all, than one that traps itself in the perfect crystal, which gains perhaps 0.21 eV with its self-interaction avoided. So it may belong or pass to the host, and that charge may not be stable."]}, "run_times": {"this_property": ["Our DFT code, r²SCAN DFPT permittivity and Born charges with their ground state (10 atoms, 6×6×6 k-mesh, further k-points of its own for the field's response): 18 s on 16 vCPUs (AMD EPYC).", "Our DFT code, RPA@r²SCAN dielectric matrix at one q-point with its ground state (10 atoms, 4 k-points, 1,122 empty bands, 150 eV screening cutoff): 33 s on 16 vCPUs (AMD EPYC).", "Our DFT code, DD-RSH-CAM single point (10 atoms, 5×5×5 k-mesh): 30 s on 16 vCPUs (AMD EPYC).", "Our DFT code, DD-RSH-CAM's screened stand-in single point with band energies (10 atoms, 5×5×5 k-mesh, bands at 3 k-points): 80 s on 16 vCPUs (AMD EPYC).", "Our DFT code, r²SCAN single point (10 atoms, 72 k-points): 7 s on 4 vCPUs (AMD EPYC).", "Our DFT code, HSE06 single point with band energies (10 atoms, 5×5×5 k-mesh, bands at 3 k-points): 62 s on 16 vCPUs (AMD EPYC).", "Our DFT code, r²SCAN single point with band energies (10 atoms, 189 k-points, bands at 4 k-points): 12 s on 4 vCPUs (AMD EPYC).", "Our DFT code, r²SCAN DFPT Γ-point phonons, permittivity and Born charges with their ground state (10 atoms, 6×6×6 k-mesh, further k-points of its own for the field's response): 29 s on 16 vCPUs (AMD EPYC).", "pydefect, finite-size charge corrections, 7 runs: 2 to 3 s each on 4 vCPUs (AMD EPYC), summing to 17 s.", "Its runs, timed or not, include those on the perfect crystal, and the semilocal search for the defect's structures."]}}